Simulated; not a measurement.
{"formula": "Nb4SnC2P", "space_group": "P-6m2", "property": "relaxed structure and formation energy", "method": {"name": "r²SCAN", "program": "dft", "known_error": "On alloys and other crystals with few anions or none in our tests, it missed measured formation enthalpies by 0.05 eV per atom and volumes by 1.5% on average. Its competing phases and elements may have used any of our builds. Put on one zero, their energies agreed within 0.13 meV per atom in nine of ten, but about one magnetic run in fifty ended in another state."}, "notes": ["A learned potential took the relaxation's first steps, and DFT finished it. No distortion of lower symmetry was looked for, except any that an order of spins or orbitals brings, so the crystal may be unstable against one.", "The values with spin–orbit coupling rest on a further run, with no atom moved. All the others leave it out.", "The hull is built from a list of measured and predicted phases of these elements, in the same method. Most of those were relaxed by a learned potential and then loosely by DFT, which in a few left the potential's cell as it was.", "In our tests the cohesive energies of 22 transition metals missed by 0.4 eV per atom on average, and a compound carries its elements' errors in proportion.", "The states at the Fermi level are averaged over about 0.1 eV.", "A label such as Nb1 counts that element's sites, in the structure's order.", "Our list of phases has no other structure of this formula, so none was compared.", "r²SCAN puts grey tin, the reference for Sn, about 0.1 eV per atom too far below white tin, the metal (against the real difference in Mehl et al., arXiv:2010.07168). So a metal's formation energy can be about 0.1 eV too high for each Sn atom, as our fit to measured intermetallics also finds, with a wide scatter. That changes its energy above the hull only where elemental Sn is a competing phase."], "values": {"formation_energy_eV_per_atom": -0.696, "energy_above_hull_meV_per_atom": 13, "cohesive_energy_eV_per_atom": 6.65, "band_gap_eV": 0.0, "states_at_fermi_level_per_eV_per_atom": 0.43, "unenhanced_sommerfeld_coefficient_mJ_per_K2_per_mol_of_atoms": 1.0, "density_g_per_cm3": 7.64, "volume_Å3_per_atom": 14.81, "magnetic_order": "none", "formation_energy_with_spin_orbit_eV_per_atom": -0.696, "band_gap_with_spin_orbit_eV": 0.0, "states_at_fermi_level_with_spin_orbit_per_eV_per_atom": 0.43, "dimensions_of_bonding": 3, "is_polar": false, "nearest_neighbours_Å": {"Nb–C": 2.19, "Nb–P": 2.56, "Nb–Sn": 3.0}, "neighbours": {"Nb1": "3 C at 2.25 Å, 3 P at 2.56 Å and 10 Nb (3 at 2.98, 6 at 3.28 and 1 at 3.46 Å) [NbC₃P₃ octahedron, angles 80 to 94°]", "Nb2": "3 C at 2.19 Å, 9 Nb (3 at 2.98 and 6 at 3.28 Å) and 3 Sn at 3.00 Å", "Sn": "6 Nb at 3.00 Å and 6 Sn at 3.28 Å [anticuboctahedron]", "C": "6 Nb (3 at 2.19 and 3 at 2.25 Å)", "P": "6 Nb at 2.56 Å"}, "lowest_mixture_of_other_formulas": [{"formula": "Nb6C5", "space_group": "P3_112", "share_of_atoms": 0.526, "formation_energy_eV_per_atom": -0.702, "structure_is_by_analogy": true}, {"formula": "Nb7P4", "space_group": "C2/m", "share_of_atoms": 0.283, "formation_energy_eV_per_atom": -0.972, "structure_is_from": "the Materials Project"}, {"formula": "Sn", "share_of_atoms": 0.125}, {"formula": "Nb3CP2", "space_group": "P6_3/mmc", "share_of_atoms": 0.066, "formation_energy_eV_per_atom": -0.986, "structure_is_from": "our own calculations"}], "energy_above_that_mixture_meV_per_atom": 13}, "structure": {"cell": {"a": 3.281, "c": 12.711}, "sites": [["Nb", "2g", 0, 0, 0.364], ["Nb", "2h", "1/3", "2/3", 0.1834], ["Sn", "1a", 0, 0, 0], ["C", "2i", "2/3", "1/3", 0.2692], ["P", "1d", "1/3", "2/3", 0.5]], "relaxed_in": "r²SCAN", "before_relaxation": {"source": "a calculated one from the Open Quantum Materials Database", "space_group": "P-6m2", "cell": {"a": 3.285, "c": 12.823}, "sites": [["Nb", "2g", 0, 0, 0.3645], ["Nb", "2h", "1/3", "2/3", 0.1831], ["Sn", "1a", 0, 0, 0], ["C", "2i", "2/3", "1/3", 0.2694], ["P", "1d", "1/3", "2/3", 0.5]]}}, "notes_on_the_results": {"notes": ["Through its 3 C and 3 P, Nb1 shares a face with 1 Nb, edges with 9 Nb, and corners with 9 Nb (Nb–C/P–Nb 137 to 177°). Through its 3 C, Nb2 shares edges with 3 Nb, and corners with 9 Nb (Nb–C–Nb 97 to 177°). That count leaves out Sn.", "The formation energy is relative to bcc Nb, grey Sn, graphite and black P (measured enthalpies usually start from red P or else from white P, which lies higher).", "No lower state came from starting with parallel or opposed spins."]}, "run_times": {"relaxation_and_ground_state": ["The learned potential PET-MAD, first guess at the structure, which DFT may not use (8 atoms): 16 s on 4 vCPUs (AMD EPYC).", "r²SCAN single point, 11 runs: from 7 s (8 atoms, 363 k-points, light settings) to 38 s (16 atoms, 242 k-points, spin-polarised, light settings) on 4 vCPUs (AMD EPYC), summing to 2.5 min.", "r²SCAN single point, 2 runs (16 atoms, spin-polarised, light settings): 14 s (162 k-points) and 21 s (288 k-points) on 16 vCPUs (AMD EPYC).", "r²SCAN relaxation (8 atoms, 363 k-points, 5 steps): 12 s on 4 vCPUs (AMD EPYC).", "r²SCAN single point with band energies (8 atoms, 432 k-points, bands at 184 k-points): 18 s on 4 vCPUs (AMD EPYC).", "r²SCAN single point with density of states (8 atoms, 243 k-points, 1,944-point k-mesh for the density of states): 19 s on 4 vCPUs (AMD EPYC).", "r²SCAN+SOC single point with density of states (8 atoms, 243 k-points, 1,944-point k-mesh for the density of states): 17 s on 16 vCPUs (AMD EPYC).", "Together these used 28 vCPU-minutes."]}}